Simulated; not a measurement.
{"formula": "Mg3Ta2O8", "space_group": "C2/c", "property": "Seebeck coefficient against doping and temperature", "of": {"carriers": "holes"}, "method": {"name": "Boltzmann equation at a constant relaxation time, on r²SCAN's bands with spin–orbit coupling", "program": "The DFT code and BoltzTraP2 26.3.1", "known_error": "In our only tests with gaps over 1 eV in r²SCAN, on three oxides and TiCoSb, whose gaps reach 2.2 eV, it fell short of all 14 measured coefficients, typically by a third. Our checks add no k-points between the lines that a note describes, so a value can occasionally be off by several times what they show, above all where many bands cross near an edge, as in a supercell."}, "notes": ["Each mass is that of one parabolic band with as many holes and the same conductivity or Seebeck coefficient.", "The values without an axis are for grains of all orientations side by side. In so low a symmetry the axes are the conductivity's principal ones, which are found anew at each doping and temperature.", "While one sign of carrier conducts, the coefficient depends on how the relaxation time changes with energy, and not on its length. The second set of values has scattering in proportion to the density of states, which in doped crystals missed measurements by more, nearly always falling short, and sometimes had the wrong sign.", "Doping only moves the Fermi level in the static crystal's bands, which is crude at 10²¹ per cm³. Phonon drag and polarons are left out, and whether the crystal can be so doped or so heated isn't calculated.", "The remaining notes are on the crystal's structure and ground state.", "In a wide-gap oxide of Ti, V, Nb, Ta, Mo or W, the gap in r²SCAN is typically 0 to 15% below the measured edge of absorption, by our tests."], "caution": "Some of these results are doubtful; see the notes after them.", "structure": {"cell": {"a": 8.895, "b": 8.407, "c": 9.479, "beta": 115.39}, "sites": [["Mg", "4e", 0, 0.2439, 0.25], ["Mg", "8f", 0.1576, 0.4708, 0.9941], ["Ta", "8f", 0.0821, 0.1421, 0.6271], ["O", "8f", 0.0358, 0.1002, 0.105], ["O", "8f", 0.0579, 0.3624, 0.582], ["O", "8f", 0.1488, 0.1423, 0.8548], ["O", "8f", 0.1966, 0.383, 0.3506]], "relaxed_in": "r²SCAN", "starting_structure": "a guess, made by putting other elements into another crystal's structure, and relaxing or resizing it with learned potentials"}, "values": {"net_doping_per_cm3": [1e+18, 1e+19, 1e+20, 1e+21], "seebeck_coefficient_microvolt_per_K": {"300 K": [735, 537, 340, 155], "600 K": [811, 613, 414, 219], "900 K": [845, 647, 448, 251]}, "seebeck_coefficient_with_scattering_by_density_of_states_microvolt_per_K": {"300 K": [682, 484, 287, 106], "600 K": [766, 568, 370, 178], "900 K": [814, 616, 418, 223]}, "seebeck_coefficient_by_axis_microvolt_per_K": {"best conducting": {"300 K": [725, 527, 330, 146], "600 K": [804, 605, 407, 213], "900 K": [840, 642, 444, 246]}, "second": {"300 K": [747, 549, 352, 164], "600 K": [812, 614, 416, 218], "900 K": [841, 643, 444, 245]}, "third": {"300 K": [742, 544, 347, null], "600 K": [828, 630, 432, 237], "900 K": [866, 667, 469, 271]}}, "conductivity_over_relaxation_time_1e18_per_ohm_m_s": {"300 K": [0.0058, 0.058, 0.57, 5.3], "600 K": [0.0043, 0.043, 0.42, 4.0], "900 K": [0.0033, 0.033, 0.33, 3.1]}, "conductivity_over_relaxation_time_by_axis_1e18_per_ohm_m_s": {"best conducting": {"300 K": [0.0087, 0.087, 0.85, 7.5], "600 K": [0.0059, 0.059, 0.59, 5.4], "900 K": [0.0044, 0.044, 0.44, 4.2]}, "second": {"300 K": [0.006, 0.06, 0.6, 5.8], "600 K": [0.0047, 0.047, 0.46, 4.4], "900 K": [0.0036, 0.036, 0.35, 3.4]}, "third": {"300 K": [0.0027, 0.027, 0.26, null], "600 K": [0.0022, 0.021, 0.21, 2.0], "900 K": [0.0018, 0.018, 0.18, 1.7]}}, "fermi_level_below_the_valence_band_top_eV": {"300 K": [-0.16, -0.1, -0.04, 0.04], "600 K": [-0.38, -0.26, -0.14, -0.01], "900 K": [-0.62, -0.44, -0.26, -0.07]}, "conductivity_mass_in_electron_masses": {"300 K": [4.9, 4.9, 4.9, 5.4], "600 K": [6.6, 6.6, 6.7, 7.1], "900 K": [8.6, 8.6, 8.7, 9.1]}, "seebeck_mass_in_electron_masses": {"300 K": [6.5, 6.5, 6.5, 6.4], "600 K": [5.8, 5.8, 5.8, 5.7], "900 K": [5.1, 5.1, 5.1, 4.9]}, "highest_power_factor_over_relaxation_time_1e10_W_per_m_K2_s": {"300 K": 13, "600 K": 19, "900 K": 19}, "doping_at_that_power_factor_per_cm3": {"300 K": 9e+20, "600 K": 1e+21, "900 K": 1e+21}, "seebeck_coefficient_at_that_power_factor_microvolt_per_K": {"300 K": 161, "600 K": 219, "900 K": 251}, "gap_of_these_bands_eV": 5.08}, "ground_state": {"method": "r²SCAN", "program": "dft", "energy_above_hull_meV_per_atom": 57, "magnetic_order": "none"}, "notes_on_the_results": {"notes": ["The bands have a gap of 5.08 eV, against a gap of 5.11 eV without spin–orbit coupling.", "Within 0.3 eV of their top, the valence bands have maxima at Γ (one valley), at Γ (one valley, 0.02 eV lower), at the zone-boundary point k = (0, 0, 0.5) (one valley, 0.03 eV lower) and at a point near k = (0.03, 0, −0.31) (2 valleys, 0.09 eV lower). Here k is in the reciprocal axes of the conventional cell. Valleys with a barrier of under 15 meV between them count as one. Where two bands cross, the interpolation can make the crossing look like a valley.", "The sums count the calculated bands' states within 1.2 eV of the band edges, with BoltzTraP2's limit on the Fermi function's argument (fd._FD_XMAX) set to 60. For the second set, our script finds the mean squared velocity at each energy in bins of 0.005 meV, on up to eight randomly shifted k-meshes.", "BoltzTraP2 interpolated the bands from 351 k-points that symmetry leaves distinct, and misses further points near the edges by about 1 meV. The crystal's lattice planes lie up to 8.6 Å apart, so each k-point near a band edge was put on a line of 16 across the zone, at right angles to those planes. As a check, the sums were repeated with lines of half as many, and with a Fourier series that is smoother from one line to the next, each time with other random shifts. That changes the given tables of Seebeck coefficients and conductivities by 4% or less, with a coefficient's size taken as at least 86 μV/K and at most 500. Any that it changes by over 5%, or doesn't give, is null, as is an axis's coefficient wherever its conductivity is. So is any mass or power factor that rests on one, or itself changes by over 10%, or whose best doping isn't settled.", "The highest power factor is sought among the dopings of 10¹⁷ to 10²¹ per cm³ that give the coefficient the carriers' own sign, and leave the Fermi level within 0.5 eV of the gap. At 600 and 900 K it is still rising at one of those limits."]}, "run_times": {"this_property": ["r²SCAN+SOC single point with band energies, 2 runs (26 atoms, 32 k-points): 31 s (bands at 47 k-points) and 36 s (bands at 69 k-points) on 16 vCPUs (AMD EPYC).", "r²SCAN+SOC single point with band energies, 2 runs (26 atoms, 32 k-points): 63 s (bands at 136 k-points) and 3.1 min (bands at 137 k-points) on 16 vCPUs (Intel Xeon).", "BoltzTraP2, band interpolation and Boltzmann transport, 3 runs (26 atoms, 29 bands): from 40 s to 50 s (both of those: 351 irreducible k-points) on 4 vCPUs (Intel Xeon), summing to 2.3 min.", "BoltzTraP2, band interpolation and search for valleys (26 atoms, 29 bands, 84 irreducible k-points): 2 s on 4 vCPUs (AMD EPYC).", "Together these used 93 vCPU-minutes."]}}